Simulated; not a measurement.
{"formula": "CaIrO3", "space_group": "P6_322", "property": "lattice thermal conductivity", "of": {"temperature_K": 300}, "method": {"name": "harmonic phonons by finite displacements in r²SCAN", "program": "Our DFT code for the forces and phonopy 4.13 for the interpolation, with our own scripts for the force constants and sums", "known_error": "In our tests of r²SCAN, 11 of 136 crystals with a measured structure had an imaginary mode, and in 7 crystals whose lowest mode was at 20i to 73i cm⁻¹, VASP's lay within 9 cm⁻¹ of it."}, "notes": ["The electrons are smeared by 0.15 eV, which weakens any anomaly that comes from the Fermi surface.", "The k-points can move a metal's low modes far: in our tests a denser mesh raised one by half in one metal, and made a large imaginary one real in another.", "The spectrum is that of this magnetic state, and weak moments that the real metal lacks could hide an instability.", "The values leave out spin–orbit coupling.", "The remaining notes are on the crystal's structure and ground state.", "Without a U, r²SCAN can turn an insulating oxide or halide with moments into a metal.", "r²SCAN can give a metal moments that are too large, or that the real one lacks, and can choose the wrong order."], "caution": "Some of these results are doubtful; see the notes after them.", "values": {"conductivity_W_per_m_K": null}, "structure": {"cell": {"a": 5.49, "c": 5.179}, "sites": [["Ca", "2c", "1/3", "2/3", 0.25], ["Ir", "2b", 0, 0, 0.25], ["O", "6g", 0.7167, 0, 0]], "relaxed_in": "r²SCAN", "starting_structure": "a calculated one from the Alexandria database"}, "ground_state": {"method": "r²SCAN", "program": "our DFT code", "energy_above_hull_meV_per_atom": 84, "magnetic_order": "ferromagnetic", "kind_of_order_is_decided_in_this_method": false}, "notes_on_the_results": {"notes": ["No conductivity was calculated, since the Boltzmann equation needs every phonon to be real.", "The imaginary modes weren't calculated again with more k-points, although too few can make one where the bands are steep.", "There are imaginary modes at 1 of the 4 wavevectors that were calculated. The lowest calculated mode is 46i cm⁻¹ at L. It has 75% of its kinetic energy on Ir and 20% on O, and moves the atoms mostly along c. So in r²SCAN the crystal would distort at 0 K, but that functional can invent such a mode in a magnetic metal. In our test it gave a stable ferromagnet (hcp Co) a mode of about 250i cm⁻¹ in two codes, where PBEsol has a real one at 266 cm⁻¹. The interpolation between the waves goes down to 88i cm⁻¹, which may be its own error.", "The remaining notes are on the crystal's structure and ground state.", "The crystal lies 84 meV per atom above another structure of this formula, a measured one (COD 9010357) in space group Cmcm.", "The magnetic order is undecided, since the lowest states are too close to rank with confidence.", "The Ir ions lie on a symmetry axis and, by a rough count from the net moment, may have their d level partly filled, and no run started from a Jahn–Teller distortion that alternates from ion to ion. So r²SCAN could have missed a gap that needs such a distortion, or an order of the orbitals or charges.", "The moments vanish in a run with spin–orbit coupling, so the magnetic order that is given may exist only without it."]}, "run_times": {"this_property": ["Our DFT code, r²SCAN single point (10 atoms, 640 k-points, spin-polarised): 48 s on 4 vCPUs (AMD EPYC).", "Our DFT code, r²SCAN single point, 28 runs (spin-polarised): from 37 s (10 atoms, 640 k-points) to 2.2 min (20 atoms, 320 k-points) on 16 vCPUs, summing to 38 min.", "phonopy, phonon spectrum and thermal properties from given force constants (10 atoms): 2 s on 4 vCPUs (AMD EPYC).", "phonopy, phonon density of states from given force constants (10 atoms): 2 s on 4 vCPUs (AMD EPYC).", "Together these used 10 vCPU-hours."]}}